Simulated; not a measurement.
{"series": "Loss of hmds from Zr(hmds)Z3 as a radical, in the gas", "what_changes": "the ligand Z, which stays", "about": "These values are gathered from the members' own records, and the series may have further members that aren't given here. A pair of members is compared in the methods that have both. The methods disagree on it if two put it in opposite orders, each by more than any stated margin, and it's otherwise too close to tell if one is within that margin. Signs are counted likewise. A percentage is null where the mean size is within the margin. Agreement between methods doesn't show that they're right.", "quantities": [{"quantity": "the reaction's enthalpy at 298 K, in kJ/mol", "methods_and_checks": ["Single points, in Gaussian bases, on PBE0-D3(BJ) structures, with shared vibrational and spin–orbit terms. CCSD(T) is in a triple-zeta basis, with MP2's correction to quadruple zeta. A member may never have been made. The check that follows covers only the members that are marked as within it. On 30 measured transition metals' bond enthalpies (nearly all to F, Cl or methyl, and none of them to Zr or Hf), ωB97M-V is off by a mean of 18 kJ/mol (4.8%), and passes the marks that were set beforehand."], "members": [{"member": "ZrCl3(hmds) (Z = Cl)", "ωB97M-V": 450.3, "PBE0-D3(BJ)": 444.1, "r²SCAN-D4": 430.6, "ωB97M(2)": 458.6, "CCSD(T)": 460.4}, {"member": "Zr(NMe2)3(hmds) (Z = NMe2, dimethylamido)", "ωB97M-V": 467.5, "PBE0-D3(BJ)": 448.1, "r²SCAN-D4": 428.5, "ωB97M(2)": 467.8}, {"member": "Zr(hmds)(OMe)3 (Z = OMe, methoxo)", "ωB97M-V": 450.2, "PBE0-D3(BJ)": 434.6, "r²SCAN-D4": 422.0, "ωB97M(2)": 452.1, "CCSD(T)": 456.9}], "agreement": {"margin": 4.0, "all methods": {"on_each_member's_sign": {"agree": 3, "disagree": 0}, "on_each_pair's_order": {"agree": 1, "disagree": 0, "too_close_to_tell": 2}}, "PBE0-D3(BJ) against ωB97M-V": {"on_each_member's_sign": {"agree": 3, "disagree": 0}, "on_each_pair's_order": {"agree": 1, "disagree": 0, "too_close_to_tell": 2}, "mean_difference": -13.7, "mean_absolute_difference_as_percent_of_the_mean_size": 3.0, "mean_absolute_difference_in_changes_between_members_as_percent_of_their_mean_size": 76.3}, "r²SCAN-D4 against ωB97M-V": {"on_each_member's_sign": {"agree": 3, "disagree": 0}, "on_each_pair's_order": {"agree": 1, "disagree": 0, "too_close_to_tell": 2}, "mean_difference": -29.0, "mean_absolute_difference_as_percent_of_the_mean_size": 6.4, "mean_absolute_difference_in_changes_between_members_as_percent_of_their_mean_size": 111.6}, "ωB97M(2) against ωB97M-V": {"on_each_member's_sign": {"agree": 3, "disagree": 0}, "on_each_pair's_order": {"agree": 2, "disagree": 0, "too_close_to_tell": 1}, "mean_difference": 3.5, "mean_absolute_difference_as_percent_of_the_mean_size": 0.8, "mean_absolute_difference_in_changes_between_members_as_percent_of_their_mean_size": 46.2}, "CCSD(T) against ωB97M-V": {"on_each_member's_sign": {"agree": 2, "disagree": 0}, "on_each_pair's_order": {"agree": 0, "disagree": 0, "too_close_to_tell": 1}, "mean_difference": 8.4, "mean_absolute_difference_as_percent_of_the_mean_size": 1.9, "mean_absolute_difference_in_changes_between_members_as_percent_of_their_mean_size": null}}}, {"quantity": "the length of the bond that breaks, in Å", "methods_and_checks": ["Relaxed in PBE0-D3(BJ), in the DFT code. On 33 measured gas-phase bond lengths, PBE0-D3(BJ) is off by a mean of 0.009 Å (0.5%), and passes the marks that were set beforehand."], "members": [{"member": "ZrCl3(hmds) (Z = Cl)", "PBE0-D3(BJ)": 1.989}, {"member": "Zr(NMe2)3(hmds) (Z = NMe2, dimethylamido)", "PBE0-D3(BJ)": 2.09}, {"member": "Zr(hmds)(OMe)3 (Z = OMe, methoxo)", "PBE0-D3(BJ)": 2.081}]}]}